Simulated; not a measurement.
{"formula": "SrAgRu2O8", "space_group": "C2/m", "property": "orbital make-up of the electronic states", "method": {"name": "r²SCAN, with Löwdin's projections of the states", "program": "our DFT code", "known_error": "In our tests on 61 crystals, our DFT code and VASP agreed within 0.05 eV on a centre and 1 point on a share nine times in ten, but another choice of orbitals often changes a share by 10 to 60% of itself, and typically moves a centre by 0.1 eV, or by 0.3 for an early metal's d and 0.7 for a metal's p."}, "notes": ["Our DFT code projects the states on free atoms' orbitals, made orthogonal by Löwdin's method, and our own script averages over energy, so counts and shares are approximate.", "A shell's centre is the mean energy of the middle 80% of its filled states, over all its element's atoms, and its marks are the means around their 10% and 90% points. Its count includes its share of the bonds, so a formally empty shell has one too.", "What a shell has below the lowest energy that is counted, as in the 2s bands of N, O and F, is left out, so its count can be short.", "Energies are from the Fermi level, and states are counted down to −12 eV. A shell may have gaps between its marks, so its centre is a mean and needn't be a level. Weight in a distant band can pull a mark far out, and the centre too.", "Densities of states are of both spins, and are converged to about 5%, except beside narrow peaks and in dips. Those at the Fermi level are averaged over about 0.1 eV, so beside a steep edge they take in its tail.", "The rest of the states lies in shells that aren't named, such as most elements' outer s, or in no orbital, as between the atoms. Most metals' empty p shells aren't projected on, so their neighbours' counts and shares take in part of that weight.", "The empty d shell of Sr is projected on for the shares, and not for the counts.", "The d shell of Sr is wide enough to take in part of the neighbours' states, so its weight at the Fermi level can be too high.", "The remaining notes are on the crystal's structure and ground state.", "Without a U, r²SCAN can turn an insulating oxide or halide with moments into a metal.", "r²SCAN can give a metal moments that are too large, or that the real one lacks, and can choose the wrong order."], "caution": "The crystal's structure or ground state is in some doubt; see the notes after the results.", "values": {"filled_shells": {"Ag 4d": {"electrons_per_atom": 9.6, "centre_eV": -2.86, "lower_mark_eV": -5.0, "upper_mark_eV": -1.4}, "Ru 4d": {"electrons_per_atom": 5.4, "centre_eV": -6.35, "lower_mark_eV": -7.3, "upper_mark_eV": -1.6}, "O 2p": {"electrons_per_atom": 4.8, "centre_eV": -4.39, "lower_mark_eV": -7.0, "upper_mark_eV": -2.0}}, "states_at_the_fermi_level_per_eV_per_atom": 0.45, "mean_states_per_eV_per_atom_in_ranges_from_the_fermi_level": {"−1.5 to 0 eV": 0.28, "−0.3 to 0 eV": 0.38, "0 to 0.3 eV": 0.28, "0 to 1.5 eV": 0.28}, "shares_at_the_fermi_level_percent": {"O 2p": 54, "Ru 4d": 33, "Ag 4d": 9, "Sr 4d": 1, "the rest": 3}, "states_at_the_fermi_level_per_eV_per_atom_of_its_element": {"Ag 4d": 0.51, "Sr 4d": 0.07, "Ru 4d": 0.88, "O 2p": 0.36}}, "structure": {"cell": {"a": 8.537, "b": 6.08, "c": 7.619, "beta": 93.55}, "sites": [["Ag", "2a", 0, 0, 0], ["Sr", "2c", 0, 0, 0.5], ["Ru", "4i", 0.3823, 0, 0.2357], ["O", "4i", 0.2587, 0, 0.0457], ["O", "4i", 0.2841, 0, 0.4315], ["O", "8j", 0.0068, 0.2552, 0.7625]], "relaxed_in": "r²SCAN", "starting_structure": "a calculated one from the Alexandria database"}, "ground_state": {"method": "r²SCAN", "program": "our DFT code", "energy_above_hull_meV_per_atom": 103, "magnetic_order": "ferromagnetic"}, "notes_on_the_results": {"notes": ["Within 1.5 eV of the Fermi level the density of states, per eV and atom and averaged over about 0.1 eV, is highest (0.73) at +0.90 eV. It stays above half of that from +0.68 to +1.13 eV. Unaveraged, it is under 0.002, as in a gap or a very light band, from about −1.03 to −0.68 eV.", "The remaining notes are on the crystal's structure and ground state.", "The ground state leaves out spin–orbit coupling, which is strong on Ru, and can change or remove the moments, and with them the order and any gap."]}, "run_times": {"this_property": ["Our DFT code, r²SCAN single point with density of states, 2 runs (12 atoms, 245 k-points, 1,521-point k-mesh for the density of states, spin-polarised): 64 to 73 s each on 16 vCPUs (AMD EPYC).", "Of these, the runs added for the analysis of the shells (methods run: r²SCAN) used 17 vCPU-minutes.", "Of these, the runs added for the analysis of the Fermi level (methods run: r²SCAN) used 19 vCPU-minutes.", "A calculation may also rest on runs that weren't added for it."]}}